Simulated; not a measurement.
{"property": "XPS core-level shifts at a defect", "host": "4H-SiC", "formula": "SiC", "space_group": "P6_3mc", "defect": "Be on a site of Si next to Cl on a site of C", "symbol": "Be_Si–Cl_C(+1)", "charge": 1, "series": ["Core-level shifts of Cl in 4H-SiC", "Core-level shifts of Be in 4H-SiC", "Core-level shifts of the host's atoms around a guest on a site of Si next to Cl on a site of C in 4H-SiC"], "method": "Every value is calculated by DFT, and not measured, in the plane-wave PAW program VASP 6.6.1. The cell has 160 sites, on a lattice from r²SCAN in our DFT code, with one mean-value k-point, a cutoff of 410 eV and the PAW files Be_GW, C, Cl_GW and Si_GW. The start is the lowest state of this charge in an earlier search of many sites, shapes and spins, in r²SCAN and HSE06. Its relaxation is in the meta-GGA r²SCAN, as a closed shell. That state's bonds, charges and core levels are used to choose at most three atoms, within 5.5 Å of the defect. On that structure, r²SCAN, the screened hybrid HSE06 and the GGA PBEsol give each one's binding energy as the difference of two total energies (ΔSCF), without and with a whole core hole. Its electron leaves the cell, the valence electrons relax, and the atoms and the other core electrons are held. The hole has no spin, and there is no spin–orbit coupling. Such an energy holds a constant of the PAW file, so only its shift is given, from a reference in the same supercell. Our own code aligns each cell with the perfect one by its far atoms' core levels, and takes out the potential of a charged defect's images, as Kumagai and Oba's point charges (Phys. Rev. B 89, 195205) in the crystal's calculated static permittivity. Bader charges are from critic2, with the smooth valence density summed in the whole density's basins, so they can differ from all-electron ones. The warm-ups start from neutral atoms' density, which in a charged cell draws a harmless warning from VASP's mixer (BRMIX).", "definitions": "A positive shift is to a higher binding energy. It's that between two peaks of one sample, with one Fermi level, in the limit of few defects. A defect that moves the Fermi level also moves all the peaks together, which isn't counted. A charged defect's own potential is counted, with no screening by free carriers or by a nearby defect of the other sign. The initial-state part is from the Kohn–Sham core level in the ground state, and the screening part is the rest, which is negative where the electrons screen the hole better than at the reference. The final state is the one that an SCF with a closed shell reached, and there are no satellites, widths or intensities. Few atoms lie beside a dilute defect, so a shift doesn't show that its peak could be seen. A small v is a vacancy.", "lab_check": "This method missed its lab check, whose mark was a mean miss of 25%. On 36 shifts of a host's atom with one or two known bonds changed, r²SCAN's mean miss was 0.63 eV, or 56% of the measured shifts' mean size (59% in HSE06 and 52% in PBEsol). Of the 34 that were measured at 0.3 eV or more, it gave 33 the right sign and 1 almost no shift, but it gave the smaller shift of Si–H in silicon the wrong sign. All are lines of O, C, Si, Ge or As, so no metal's line was checked, and none was measured at a lone defect in a bulk crystal. They are of the same bond at a surface, at an interface or in a film, where its strain, screening and charge differ. Our shift was too large in 13 of the 14 where our defect was charged (mostly O–H), and too small in 15 of the 22 where it was neutral. On 6 shifts between two forms of a guest, mostly in heavily doped or implanted samples, r²SCAN's mean miss was 2.55 eV (89%), with every sign right. Most of that miss is from two shifts in SiO₂ between forms of opposite charge, which it made about 2.5 times too large.", "known_error": "In our tests in r²SCAN, a cell about twice as large moved 35 shifts at 16 charged defects by a mean 0.02 eV (1.5% of their mean size) and at most 0.08, and 12 shifts at 6 neutral ones by a mean 0.04 eV (6%) and at most 0.15, at a deep defect in silicon. A cutoff of 600 eV with harder PAW files for the light elements moved 20 shifts by a mean 0.01 eV (0.7%). Like atoms' core levels in the perfect cells differ by up to 0.04 eV, and mostly by under 0.01, so a shift of under 0.1 eV means little. Searching 61 defects again, with three times the random moves, found a lower state at 7 of their 183 stable charges (4%).", "notes": ["For Be 1s, r²SCAN's initial-state shifts are rough, and so are its screening parts. The whole shifts aren't affected."], "lines": [{"line": "Cl 2p", "atom": "Cl1", "which": "the defect's own Cl", "neighbours_in_r²SCAN": "1 Be at 2.25 Å and 3 Si at 2.25 to 2.30 Å", "Bader_charge_in_r²SCAN_e": -0.93, "against": "the line of Cl_C(+3) in the same crystal", "shift_eV": {"r²SCAN": -1.04, "HSE06": -1.05, "PBEsol": -1.0}, "agreement_between_methods": "The three methods agree on the sign. They span 0.05 eV, or 5% of their mean size.", "parts_in_r²SCAN_eV": {"initial_state": -1.11, "screening": 0.07}, "alignment_and_images_included_in_r²SCAN_eV": -0.75, "reference_sites_in_r²SCAN": [{"neighbours": "4 Si at 2.28 to 2.38 Å", "Bader_charge_e": -0.92}]}, {"line": "Be 1s", "atom": "Be2", "which": "the defect's own Be", "neighbours_in_r²SCAN": "3 C at 1.80 to 1.81 Å and 1 Cl at 2.25 Å", "Bader_charge_in_r²SCAN_e": 1.64, "against": "the line of Be_Si(-2) in the same crystal", "shift_eV": {"r²SCAN": 1.83, "HSE06": 1.84, "PBEsol": 1.78}, "agreement_between_methods": "The three methods agree on the sign. They span 0.06 eV, or 3% of their mean size.", "alignment_and_images_included_in_r²SCAN_eV": 1.06, "reference_sites_in_r²SCAN": [{"neighbours": "4 C at 1.90 to 1.91 Å", "Bader_charge_e": 1.64}]}, {"line": "C 1s", "atom": "C3", "which": "the C whose bonds the defect changes most, or one of several such, which is on or near a site of its own, 1.8 Å from the nearest part of the defect", "neighbours_in_r²SCAN": "1 Be at 1.80 Å and 3 Si at 1.85 Å", "Bader_charge_in_r²SCAN_e": -2.76, "against": "the line of C on the same kind of site in the perfect crystal", "shift_eV": {"r²SCAN": -0.49, "HSE06": -0.5, "PBEsol": -0.44}, "shift_from_the_mean_line_of_all_its_sites_eV": {"r²SCAN": -0.47, "HSE06": -0.47, "PBEsol": -0.41}, "agreement_between_methods": "The three methods agree on the sign. They span 0.06 eV, or 13% of their mean size.", "parts_in_r²SCAN_eV": {"initial_state": -0.5, "screening": 0.01}, "alignment_and_images_included_in_r²SCAN_eV": 0.31, "reference_sites_in_r²SCAN": [{"share": 0.5, "neighbours": "4 Si at 1.88 to 1.90 Å", "Bader_charge_e": -2.73, "shift_from_the_mean_eV": -0.03}, {"is_this_atom's": true, "share": 0.5, "neighbours": "4 Si at 1.89 Å", "Bader_charge_e": -2.73, "shift_from_the_mean_eV": 0.03}]}], "structure_in_r²SCAN": {"shape": "One Cl lies on a 4-fold site of C, with 1 Be at 2.25 Å and 3 Si at 2.25 to 2.30 Å. One Be lies 0.42 Å from a 4-fold site of Si, with 3 C at 1.80 to 1.81 Å and 1 Cl at 2.25 Å. Those two atoms are 2.25 Å apart. The site of C that holds Cl is of kind 2 of 2, which has 4 Si at 1.89 Å in the perfect crystal. The site of Si that holds Be is of kind 2 of 2, which has 4 C at 1.89 to 1.90 Å in the perfect crystal.", "largest_force_eV_per_Å": 0.02, "triplet_above_the_closed_shell_at_this_structure_and_k_point_eV": 2.66, "nearest_and_most_shifted_atoms": {"columns": "atom, x, y and z (Å from the defect's middle), Bader charge (e), and initial-state shift (eV; Be 1s, C 1s, Cl 2p and Si 2p) from its own site in the perfect crystal, or for one of the defect's own atoms from its reference", "rows": ["Cl1 -0.001 -1.052 -0.395 -0.93 -1.11", "C3 1.549 1.565 -0.374 -2.76 -0.50", "C4 -1.547 1.563 -0.375 -2.76 -0.49", "C5 0.000 0.674 2.164 -2.76 -0.49", "Si6 -1.810 -2.156 0.360 +2.71 +1.34", "Si7 1.810 -2.154 0.364 +2.71 +1.32", "Si8 0.000 -1.114 -2.693 +2.72 +1.38", "Si9 -1.542 3.307 0.245 +2.73 +0.01", "Si10 1.545 3.313 0.243 +2.73 -0.02", "Si11 1.519 1.540 2.769 +2.74 -0.01", "Si12 -1.517 1.540 2.769 +2.74 -0.01", "Si13 3.048 0.692 0.263 +2.73 +0.14", "Si14 -3.048 0.691 0.260 +2.73 +0.15", "Si15 1.533 1.570 -2.224 +2.74 +0.14", "Si16 -1.531 1.569 -2.226 +2.74 +0.15", "C17 -3.101 -1.113 -0.385 -2.73 +0.66", "C18 0.001 -2.922 -2.919 -2.74 +0.73", "C19 -1.553 -2.017 2.164 -2.72 +0.67", "C20 1.545 -3.798 -0.383 -2.73 +0.73", "C21 -1.547 -3.803 -0.384 -2.73 +0.76"]}, "references": {"Be_Si(-2)": "One Be lies on a 4-fold site of Si, with 4 C at 1.90 to 1.91 Å. The site of Si that holds Be is of kind 2 of 2, which has 4 C at 1.89 to 1.90 Å in the perfect crystal.", "Cl_C(+3)": "One Cl lies on a 4-fold site of C, with 4 Si at 2.28 to 2.38 Å. The site of C that holds Cl is of kind 2 of 2, which has 4 Si at 1.89 Å in the perfect crystal."}, "primitive_cell_Å": ["3.0779 0.0000 0.0000", "-1.5390 2.6655 0.0000", "0.0000 0.0000 10.0772"], "supercell_matrix": [[0, 4, 0], [2, -1, -1], [-5, -2, 0]], "nearest_image_Å": 12.3}, "run_times": ["r²SCAN relaxation in VASP, with core levels and a triplet's single point, 3 runs (160 atoms): 322 to 433 s each on 16 vCPUs (AMD EPYC).", "r²SCAN relaxation of the perfect cell in VASP, with core levels and Bader charges (160 atoms): 369 s on 16 vCPUs (AMD EPYC).", "r²SCAN single point in VASP, and its Bader charges in critic2, 4 runs (160 atoms): 182 to 294 s each on 16 vCPUs (AMD EPYC, Intel Xeon).", "r²SCAN single points without a core hole and with each, in VASP, from a semilocal warm-up, 4 runs (160 atoms): 379 to 774 s each on 16 vCPUs (AMD EPYC, Intel Xeon).", "HSE06 single point without a core hole, in VASP, from a semilocal warm-up, 4 runs (160 atoms): 555 to 722 s each on 16 vCPUs (AMD EPYC).", "HSE06 single point with a core hole, in VASP, from a semilocal warm-up, 7 runs (160 atoms): 361 to 755 s each on 16 vCPUs (AMD EPYC, Intel Xeon).", "PBEsol single points without a core hole and with each, in VASP, from a semilocal warm-up, 4 runs (160 atoms): 153 to 510 s each on 16 vCPUs (AMD EPYC, Intel Xeon).", "PBEsol single point without a core hole, in VASP, from a semilocal warm-up (160 atoms): 72 s on 16 vCPUs (AMD EPYC)."]}